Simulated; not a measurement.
{"series": "Permittivity and gap: rutile TiO₂ with n times 1 Y for Ti and 1 interstitial H, in the lowest arrangement found, stress-free", "what_changes": "the share", "about": "These values are gathered from the members' own records, and the series may have further members that aren't given here. A pair of members is compared in the methods that have both. The methods disagree on it if two put it in opposite orders, each by more than any stated margin, and it's otherwise too close to tell if one is within that margin. Signs are counted likewise. A percentage is null where the mean size is within the margin. Agreement between methods doesn't show that they're right.", "quantities": [{"quantity": "1000 over the mean static permittivity", "methods_and_checks": [{"for": ["n = 0"], "about": "DFT in VASP at 0 K, in small ordered cells, from structures that the learned potential PET-MAD proposed. Each functional has its own relaxations. A ferroelectric cell's permittivity is that of one frozen domain. So a dopant or strain that makes it more polar can lower it here, and yet raise it at room temperature, by bringing the Curie point nearer. No such permittivity has a check against measurements. Of the checks against measurements that bear on such cells, r²SCAN+rVV10 passed 1 and missed 2, as the members' records say. Undoped rutile TiO₂ is much too soft here. Its permittivity in r²SCAN+rVV10 is about 270 along a and 440 along c, against a measured 90 and 167 at room temperature, and 115 and 251 at 4 K (Samara and Peercy). So it probably turns polar too readily with strain or dopants. In PBEsol even the stress-free crystal distorts, by its vibration at (½, ½, ¼), which the real one doesn't."}, {"for": ["n = 1 in 16 formula units, Ti₁₅YHO₃₂", "n = 1 in 8 formula units, Ti₇YHO₁₆", "n = 2 in 8 formula units, Ti₆Y₂H₂O₁₆"], "about": "DFT in VASP at 0 K, in small ordered cells, from structures that the learned potential PET-MAD proposed. Each functional has its own relaxations. A ferroelectric cell's permittivity is that of one frozen domain. So a dopant or strain that makes it more polar can lower it here, and yet raise it at room temperature, by bringing the Curie point nearer. No such permittivity has a check against measurements. Of the checks against measurements that bear on such cells, r²SCAN+rVV10 passed 1 and missed 3, as the members' records say. It missed the check of changes with doping and alloying. A doped cell is one arrangement in one shape of cell, either of which can decide the sign of a change. Undoped rutile TiO₂ is much too soft here. Its permittivity in r²SCAN+rVV10 is about 270 along a and 440 along c, against a measured 90 and 167 at room temperature, and 115 and 251 at 4 K (Samara and Peercy). So it probably turns polar too readily with strain or dopants. In PBEsol even the stress-free crystal distorts, by its vibration at (½, ½, ¼), which the real one doesn't."}], "members": [{"member": "n = 0", "note": "Its own record lists a doubt.", "r²SCAN+rVV10": 3.1, "PBEsol": 2.1, "LDA": 4.1}, {"member": "n = 1 in 16 formula units, Ti₁₅YHO₃₂", "note": "By formal charges, its ions' shifts give a polarisation in µC/cm² of 7.1 in r²SCAN+rVV10, 9.8 in PBEsol and 6.2 in the LDA. Its own record lists a doubt.", "r²SCAN+rVV10": 4.4, "PBEsol": 4.0, "LDA": 5.4}, {"member": "n = 1 in 8 formula units, Ti₇YHO₁₆", "note": "By formal charges, its ions' shifts give a polarisation in µC/cm² of 16.5 in r²SCAN+rVV10, 17.4 in PBEsol and 14.3 in the LDA. Its own record lists a doubt.", "r²SCAN+rVV10": 15.1, "PBEsol": 14.6, "LDA": 14.9}, {"member": "n = 2 in 8 formula units, Ti₆Y₂H₂O₁₆", "note": "As the cell repeats, its added Y atoms form endless sheets of sites under 4.7 Å apart. By formal charges, its ions' shifts give a polarisation in µC/cm² of 4.9 in r²SCAN+rVV10, 5.1 in PBEsol and 3.5 in the LDA. The rutile cell ends in another form in the LDA than in r²SCAN+rVV10 and PBEsol, so their values are for different structures, in which some distances differ by about 1.5 Å or more, even at one volume. Its own record lists a doubt.", "r²SCAN+rVV10": 21.6, "PBEsol": 20.5, "LDA": 18.0}], "agreement": {"margin": 0.4, "all methods": {"on_each_member's_sign": {"agree": 4, "disagree": 0}, "on_each_pair's_order": {"agree": 6, "disagree": 0}}, "PBEsol against r²SCAN+rVV10": {"on_each_member's_sign": {"agree": 4, "disagree": 0}, "on_each_pair's_order": {"agree": 6, "disagree": 0}, "mean_difference": -0.75, "mean_absolute_difference_as_percent_of_the_mean_size": 6.8, "mean_absolute_difference_in_changes_between_members_as_percent_of_their_mean_size": 3.9}, "LDA against r²SCAN+rVV10": {"on_each_member's_sign": {"agree": 4, "disagree": 0}, "on_each_pair's_order": {"agree": 6, "disagree": 0}, "mean_difference": -0.45, "mean_absolute_difference_as_percent_of_the_mean_size": 13.1, "mean_absolute_difference_in_changes_between_members_as_percent_of_their_mean_size": 22.7}}}, {"quantity": "the permittivity between fields of ±1 MV/cm along the most polarisable axis", "methods_and_checks": [{"for": ["n = 0"], "about": "DFT in VASP at 0 K, in small ordered cells, from structures that the learned potential PET-MAD proposed. Each functional has its own relaxations. Of the checks against measurements that bear on such cells, r²SCAN+rVV10 passed none and missed 1, as the members' records say."}, {"for": ["n = 1 in 16 formula units, Ti₁₅YHO₃₂", "n = 1 in 8 formula units, Ti₇YHO₁₆", "n = 2 in 8 formula units, Ti₆Y₂H₂O₁₆"], "about": "DFT in VASP at 0 K, in small ordered cells, from structures that the learned potential PET-MAD proposed. Each functional has its own relaxations. Of the checks against measurements that bear on such cells, r²SCAN+rVV10 passed none and missed 1, as the members' records say. A doped cell is one arrangement in one shape of cell, either of which can decide the sign of a change."}], "members": [{"member": "n = 0", "note": "Its own record lists a doubt.", "r²SCAN+rVV10": 304.0, "PBEsol": 415.0, "LDA": 272.0}, {"member": "n = 1 in 16 formula units, Ti₁₅YHO₃₂", "note": "The field switches it in r²SCAN+rVV10 and PBEsol. Its own record lists a doubt.", "r²SCAN+rVV10": 271.0, "PBEsol": 340.0, "LDA": 230.0}, {"member": "n = 1 in 8 formula units, Ti₇YHO₁₆", "note": "Its own record lists a doubt.", "r²SCAN+rVV10": 71.6, "PBEsol": 76.7, "LDA": 75.5}, {"member": "n = 2 in 8 formula units, Ti₆Y₂H₂O₁₆", "note": "As the cell repeats, its added Y atoms form endless sheets of sites under 4.7 Å apart. The rutile cell ends in another form in the LDA than in r²SCAN+rVV10 and PBEsol, so their values are for different structures, in which some distances differ by about 1.5 Å or more, even at one volume. Its own record lists a doubt.", "r²SCAN+rVV10": 56.9, "PBEsol": 62.5, "LDA": 65.8}], "agreement": {"margin": 8.2, "all methods": {"on_each_member's_sign": {"agree": 4, "disagree": 0}, "on_each_pair's_order": {"agree": 6, "disagree": 0}}, "PBEsol against r²SCAN+rVV10": {"on_each_member's_sign": {"agree": 4, "disagree": 0}, "on_each_pair's_order": {"agree": 6, "disagree": 0}, "mean_difference": 47.7, "mean_absolute_difference_as_percent_of_the_mean_size": 27.1, "mean_absolute_difference_in_changes_between_members_as_percent_of_their_mean_size": 40.5}, "LDA against r²SCAN+rVV10": {"on_each_member's_sign": {"agree": 4, "disagree": 0}, "on_each_pair's_order": {"agree": 6, "disagree": 0}, "mean_difference": -15.0, "mean_absolute_difference_as_percent_of_the_mean_size": 12.2, "mean_absolute_difference_in_changes_between_members_as_percent_of_their_mean_size": 19.7}}}, {"quantity": "the gap, in eV", "methods_and_checks": [{"for": ["n = 0"], "about": "DFT in VASP at 0 K, in small ordered cells, from structures that the learned potential PET-MAD proposed. Each functional has its own relaxations, but for the hybrids and any G₀W₀, which are on the r²SCAN+rVV10 structures. Of the checks against measurements that bear on such cells, HSE06 passed 1 and missed none, as the members' records say."}, {"for": ["n = 1 in 16 formula units, Ti₁₅YHO₃₂", "n = 1 in 8 formula units, Ti₇YHO₁₆", "n = 2 in 8 formula units, Ti₆Y₂H₂O₁₆"], "about": "DFT in VASP at 0 K, in small ordered cells, from structures that the learned potential PET-MAD proposed. Each functional has its own relaxations, but for the hybrids and any G₀W₀, which are on the r²SCAN+rVV10 structures. Of the checks against measurements that bear on such cells, HSE06 passed 1 and missed none, as the members' records say. A doped cell is one arrangement in one shape of cell, either of which can decide the sign of a change."}], "members": [{"member": "n = 0", "note": "Its own record lists a doubt.", "r²SCAN+rVV10": 2.21, "PBEsol": 1.87, "LDA": 1.84, "HSE06": 3.4, "dielectric-dependent hybrid": 3.0, "G₀W₀": 3.56}, {"member": "n = 1 in 16 formula units, Ti₁₅YHO₃₂", "note": "Its own record lists a doubt.", "r²SCAN+rVV10": 2.3, "PBEsol": 1.96, "LDA": 1.93, "HSE06": 3.48, "dielectric-dependent hybrid": 3.18}, {"member": "n = 1 in 8 formula units, Ti₇YHO₁₆", "note": "Its own record lists a doubt.", "r²SCAN+rVV10": 2.6, "PBEsol": 2.26, "LDA": 2.2, "HSE06": 3.79, "dielectric-dependent hybrid": 3.63}, {"member": "n = 2 in 8 formula units, Ti₆Y₂H₂O₁₆", "note": "As the cell repeats, its added Y atoms form endless sheets of sites under 4.7 Å apart. The rutile cell ends in another form in the LDA than in r²SCAN+rVV10 and PBEsol, so their values are for different structures, in which some distances differ by about 1.5 Å or more, even at one volume. Its own record lists a doubt.", "r²SCAN+rVV10": 2.84, "PBEsol": 2.45, "LDA": 2.39, "HSE06": 4.08, "dielectric-dependent hybrid": 4.07}], "agreement": {"margin": 0.02, "all methods": {"on_each_member's_sign": {"agree": 4, "disagree": 0}, "on_each_pair's_order": {"agree": 6, "disagree": 0}}, "PBEsol against r²SCAN+rVV10": {"on_each_member's_sign": {"agree": 4, "disagree": 0}, "on_each_pair's_order": {"agree": 6, "disagree": 0}, "mean_difference": -0.352, "mean_absolute_difference_as_percent_of_the_mean_size": 14.2, "mean_absolute_difference_in_changes_between_members_as_percent_of_their_mean_size": 6.8}, "LDA against r²SCAN+rVV10": {"on_each_member's_sign": {"agree": 4, "disagree": 0}, "on_each_pair's_order": {"agree": 6, "disagree": 0}, "mean_difference": -0.397, "mean_absolute_difference_as_percent_of_the_mean_size": 16.0, "mean_absolute_difference_in_changes_between_members_as_percent_of_their_mean_size": 12.3}, "HSE06 against r²SCAN+rVV10": {"on_each_member's_sign": {"agree": 4, "disagree": 0}, "on_each_pair's_order": {"agree": 6, "disagree": 0}, "mean_difference": 1.2, "mean_absolute_difference_as_percent_of_the_mean_size": 48.2, "mean_absolute_difference_in_changes_between_members_as_percent_of_their_mean_size": 8.2}, "dielectric-dependent hybrid against r²SCAN+rVV10": {"on_each_member's_sign": {"agree": 4, "disagree": 0}, "on_each_pair's_order": {"agree": 6, "disagree": 0}, "mean_difference": 0.983, "mean_absolute_difference_as_percent_of_the_mean_size": 39.5, "mean_absolute_difference_in_changes_between_members_as_percent_of_their_mean_size": 67.1}}}]}